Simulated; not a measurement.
{"formula": "ScZr3Fe8", "space_group": "R3m", "property": "orbital make-up of the electronic states", "method": {"name": "r²SCAN, with Löwdin's projections of the states", "program": "our DFT code", "known_error": "In our tests on 61 crystals, our DFT code and VASP agreed within 0.05 eV on a centre and 1 point on a share nine times in ten, but another choice of orbitals often changes a share by 10 to 60% of itself, and typically moves a centre by 0.1 eV, or by 0.3 for an early metal's d and 0.7 for a metal's p."}, "notes": ["Our DFT code projects the states on free atoms' orbitals, made orthogonal by Löwdin's method, and our own script averages over energy, so counts and shares are approximate.", "A shell's centre is the mean energy of the middle 80% of its filled states, over all its element's atoms, and its marks are the means around their 10% and 90% points. Its count includes its share of the bonds, so a formally empty shell has one too.", "Energies are from the Fermi level, and states are counted down to −12 eV, or −17 for Sc 3d and Zr 4d. A shell may have gaps between its marks, so its centre is a mean and needn't be a level. Weight in a distant band can pull a mark far out, and the centre too.", "Densities of states are of both spins, and are converged to about 5%, except beside narrow peaks and in dips. Those at the Fermi level are averaged over about 0.1 eV, so beside a steep edge they take in its tail.", "The rest of the states lies in shells that aren't named, such as most elements' outer s, or in no orbital, as between the atoms. Most metals' empty p shells aren't projected on, so their neighbours' counts and shares take in part of that weight.", "The d shell of Sc is wide enough to take in part of the neighbours' states, so its weight in the filled states and at the Fermi level can be too high.", "The remaining notes are on the crystal's structure and ground state.", "r²SCAN can give a metal moments that are too large, or that the real one lacks, and can choose the wrong order."], "structure": {"cell": {"a": 5.01, "c": 24.54}, "sites": [["Sc", "3a", 0, 0, 0], ["Zr", "3a", 0, 0, 0.1242], ["Zr", "3a", 0, 0, 0.5002], ["Zr", "3a", 0, 0, 0.626], ["Fe", "3a", 0, 0, 0.3128], ["Fe", "3a", 0, 0, 0.8126], ["Fe", "9b", 0.1664, 0.8336, 0.3959], ["Fe", "9b", 0.1666, 0.8334, 0.896]], "relaxed_in": "r²SCAN", "starting_structure": "a calculated one from the Alexandria database"}, "values": {"filled_shells": {"Sc 3d": {"electrons_per_atom": 1.9, "centre_eV": -1.87, "lower_mark_eV": -4.1, "upper_mark_eV": -0.7}, "Zr 4d": {"electrons_per_atom": 3.2, "centre_eV": -2.3, "lower_mark_eV": -4.4, "upper_mark_eV": -0.8}, "Fe 3d": {"electrons_per_atom": 6.8, "centre_eV": -2.5, "lower_mark_eV": -4.1, "upper_mark_eV": -0.9}}, "states_at_the_fermi_level_per_eV_per_atom": 0.52, "mean_states_per_eV_per_atom_in_ranges_from_the_fermi_level": {"−1.5 to 0 eV": 1.15, "−0.3 to 0 eV": 0.39, "0 to 0.3 eV": 0.56, "0 to 1.5 eV": 0.97}, "shares_at_the_fermi_level_percent": {"Fe 3d": 49, "Zr 4d": 24, "Sc 3d": 5, "the rest": 23}, "states_at_the_fermi_level_per_eV_per_atom_of_its_element": {"Sc 3d": 0.29, "Zr 4d": 0.5, "Fe 3d": 0.39}}, "ground_state": {"method": "r²SCAN", "program": "our DFT code", "energy_above_hull_meV_per_atom": 0, "magnetic_order": "ferrimagnetic"}, "notes_on_the_results": {"notes": ["Within 1.5 eV of the Fermi level the density of states, per eV and atom and averaged over about 0.1 eV, is highest (2.06) at −1.05 eV. It stays above half of that from −1.93 to −0.68 eV, which reaches beyond those 1.5 eV. Within 1.5 eV of the Fermi level it is lowest (0.20) at −0.35 eV."]}, "run_times": {"this_property": ["Our DFT code, r²SCAN single point with density of states (12 atoms, 8×8×8 k-mesh, 15×15×15 k-mesh for the density of states, spin-polarised): 2.4 min on 16 vCPUs (AMD EPYC)."]}}